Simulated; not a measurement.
{"step": "cyclo[CCHCHCHCH]* → cyclo[CCCHCHCH]* + H*", "face": "θ-CuAl₂(101)", "about": "Part of a network of reactions for the thermal atomic layer deposition of CuAl2 on itself. The slab was cut from the crystal at rev-vdW-DF2's lattice (a = 6.044, c = 4.870 Å), and is 6.3 Å thick, with its lowest 42% of atoms held and Al and Cu outermost. In rev-vdW-DF2 its surface energy is 20% above that of the lowest face that was tried, (001), at chemical potentials midway between those of the film's equilibria with its two neighbouring solids. In rev-vdW-DF2's tests of this slab with Cl, CO and an adatom, a finer k-mesh than the energies' moved an energy of adsorption by up to 0.03 eV (2.5%), a wider cell (where the site was the same) by 0.01 eV (1.1%), and more held layers by 0.11 eV (10.4%), where the percentages are of those energies' mean size. By rev-vdW-DF2's static energies this ending would take up more Al even at the film's Al-poor limit, so a lone fragment here binds to a face that would probably be partly covered. The film is taken to be this form of the crystal, though it may grow in another, or be amorphous.", "method": "Plane-wave PAW DFT in our DFT code. rev-vdW-DF2 made the structures and vibrations, from starts that learned potentials proposed, and r²SCAN+rVV10, optB88-vdW and RPBE are single points on those structures. optB88-vdW is close kin to rev-vdW-DF2, so their agreement shows little, and RPBE has no dispersion, so it binds large fragments too weakly. A star marks what is adsorbed. Each fragment is alone in its cell on a clean face, where a film that grows is crowded and rough. Energies are electronic, with no zero-point energy unless they say so. The slab is Al48Cu24, with its lowest 30 atoms held, in a cell of 1.41 nm² by 25 Å, with a dipole correction. Its k-mesh is 2×2 shifted for structures and 3×3 shifted for energies, which are extrapolated from a Gaussian smearing of 0.2 eV. Each energy had a search for lower electronic states. rev-vdW-DF2's also tested for a magnet, and the other methods have spin only where it found one. Wavenumbers are with the slab held still, so by the reduced mass the stretch of a bond to one of its atoms is too low, by up to about half where that atom is much the lighter. Reactants and products are each at their lowest found, and apart, from runs that aren't among those timed here. Atoms count as bonded within 1.22 times the sum of their covalent radii plus 0.1 Å, and hollows of different stacking aren't told apart.", "search": "The learned potential PET-MAD began 18 scans and 40 guesses with the bonds half made, and refined the lowest, which it also tried at 24 other places. Another learned potential climbed from 32 copies of the lowest tops. DFT tried 4 of the lowest paths, and a lower one may exist. Moves between sites and conformers are taken to be faster than the step. One calculator jumped between all these structures, which is the likely cause of any warning on its trajectory's energy.", "known_errors": ["Against 15 barriers of small molecules on Ru, Rh, Ir and NiAl, derived from measurements (three are those of functionals that match molecular beams, one of them RPBE), the mean absolute error was 0.41 eV (46% of the mean size) in rev-vdW-DF2, 0.50 (55%) in r²SCAN+rVV10, 0.35 (39%) in optB88-vdW and 0.16 (18%) in RPBE. On average rev-vdW-DF2 put the 7 from the gas 0.56 eV (77%) too low, the 5 splittings on the surface 0.29 eV (31%) too low and the 3 recombinations 0.28 eV (22%) too high. In rev-vdW-DF2, 29 differences between them of over 0.2 eV (0.87 on average) were 58% off, and 86% had the right sign. So rev-vdW-DF2 missed our pass mark (0.2 eV and 25%, with differences under 50% off and 85% right in sign). RPBE met it. Trends between faces are barely tested. No measured case had a halogen, a precursor or a large ligand, or was on Mo or a silicide.", "A random 162 steps were searched again on PET-MAD alone, about three times as hard and from another seed. In rev-vdW-DF2 its top was over 0.1 eV lower (about 14% of a typical barrier) in 24, and that much higher in 11. Only 10 of the lower ones were converged saddles that lead to the products, and those were at most 0.5 eV lower.", "As a test of the program alone, VASP made r²SCAN+rVV10 single points on the same structures for 1099 steps of smaller fragments without spin. Its barriers differed from our DFT code's by a mean 0.004 eV (0.6% of their mean size), and by at most 0.03."], "outcome": "The top is a saddle that was converged on DFT's forces, with a negative curvature along its mode. DFT relaxations from its two sides gave the structures before and after it. Those could stop at 0.05 eV/Å, so either may be a shelf and no true minimum.", "top_above_the_reactants_eV": {"rev-vdW-DF2": 1.39, "r²SCAN+rVV10": 1.38, "optB88-vdW": 1.4, "RPBE": 1.38, "range": "0.02 eV, 1% of their mean size (0.02 eV without RPBE)"}, "reaction_energy_eV": {"rev-vdW-DF2": 0.25, "r²SCAN+rVV10": 0.05, "optB88-vdW": 0.28, "RPBE": 0.34, "range": "0.29 eV, 126% of their mean size (0.23 eV without RPBE)", "signs": "agree"}, "rates": {"about": "By transition-state theory, at kT/h over the highest in free energy of the top and the two sides, with no tunnelling, diffusion or count of equivalent paths. Where two fragments meet, a constant is per site, and is to be multiplied by both coverages. The adsorbate's atoms vibrate harmonically on a rigid slab, with imaginary modes and those under 50 cm⁻¹ raised to that, which understates the entropy of what is loosely bound.", "°C": [200, 300, 400], "forward": {"rev-vdW-DF2_zero_point_change_to_the_top_eV": -0.19, "rev-vdW-DF2_prefactor_over_the_top_at_300_°C_per_s": "6.9e+12", "log10_rate_constant_per_s": {"rev-vdW-DF2": [0.0, 2.3, 4.0], "r²SCAN+rVV10": [0.2, 2.4, 4.0], "optB88-vdW": [-0.1, 2.2, 3.8], "RPBE": [0.1, 2.4, 4.0], "range": [0.3, 0.2, 0.2], "range_without_RPBE": [0.3, 0.2, 0.2]}}, "backward": {"rev-vdW-DF2_zero_point_change_to_the_top_eV": -0.06, "rev-vdW-DF2_prefactor_over_the_top_at_300_°C_per_s": "2.0e+13", "log10_rate_constant_per_s": {"rev-vdW-DF2": [1.7, 3.8, 5.3], "r²SCAN+rVV10": [-0.3, 2.1, 3.8], "optB88-vdW": [1.8, 3.9, 5.3], "RPBE": [2.7, 4.6, 6.0], "range": [3.0, 2.5, 2.2], "range_without_RPBE": [2.1, 1.8, 1.5]}}}, "in_rev-vdW-DF2": {"apart": {"cyclo[CCHCHCHCH]*": "C to 1 Al and 1 Cu; C to 1 Al", "cyclo[CCCHCHCH]*": "C to 1 Al and 1 Cu (×2); C to 1 Al", "H*": "H to 1 Al and 1 Cu"}, "along_the_path": {"before": {"eV_against_the_top_on_the_structures_mesh": -0.91, "parting_C8–H9_Å": 1.09, "bonded": "C to 1 Al and 1 Cu; C to 1 Al"}, "top": {"eV_against_the_top_on_the_structures_mesh": 0.0, "parting_C8–H9_Å": 1.67, "bonded": "C to 1 Al and 1 Cu (×2); H to 1 Al and 1 Cu"}, "after": {"eV_against_the_top_on_the_structures_mesh": -0.74, "parting_C8–H9_Å": 2.79, "bonded": "C to 1 Al and 1 Cu (×2); C to 1 Al; H to 2 Al and 1 Cu"}}, "at_the_top": {"bonds_to_the_slab_Å": {"C1–Al(s)": [1.95], "C1–Cu(s)": [2.16], "C8–Al(s)": [1.98], "C8–Cu(s)": [2.35], "H9–Cu(s)": [1.73], "H9–Al(s)": [1.85]}, "own_bonds_Å": {"C1–C2": 1.42, "C2–H3": 1.09, "C2–C4": 1.42, "C4–H5": 1.09, "C4–C6": 1.39, "C6–H7": 1.09, "C1–C8": 1.48, "C6–C8": 1.45}, "bader_charge_e": -1.96, "bader_charges_e": {"C1": -0.83, "C2": -0.05, "H3": 0.03, "C4": -0.04, "H5": 0.03, "C6": -0.05, "H7": 0.03, "C8": -0.73, "H9": -0.35}, "work_function_eV": {"clean": 4.6, "with_it": 4.59}, "d_band_centre_of_the_bonded_atoms_when_clean_eV": -3.3, "largest_move_of_a_slab_atom_Å": 0.35, "wavenumbers_cm-1": "725i 76 135 163 233 280 314 557 569 713 756 799 811 862 891 953 1014 1049 1089 1108 1184 1291 1370 1430 3096 3104 3123", "structure_Å": "C1 0.00 0.00 1.36; C2 -0.34 -0.37 2.69; H3 -1.34 -0.38 3.11; C4 0.85 -0.69 3.40; H5 0.89 -1.00 4.45; C6 1.94 -0.55 2.55; H7 2.98 -0.76 2.80; C8 1.47 -0.14 1.25; H9 1.58 -1.75 0.83; Cu(s) 0.20 -1.49 -0.19; Al(s) -0.99 0.98 -0.01; Al(s) 2.37 0.43 -0.42; Al(s) 1.86 -3.39 0.02"}}, "run_times": ["a search for a fragment's poses with the learned potential PET-MAD (81 atoms): 757 s on 16 vCPUs (Intel Xeon).", "a search for a step's saddles with the learned potential PET-MAD (81 atoms): 926 s on 16 vCPUs (AMD EPYC).", "rev-vdW-DF2 search for a saddle and its ends in our DFT code, with the learned potential PET-MAD choosing the steps, 2 runs (81 atoms): 456 to 791 s each on 16 vCPUs (AMD EPYC).", "rev-vdW-DF2 relaxation of a slab in our DFT code (72 atoms): 53 s on 16 vCPUs (Intel Xeon).", "rev-vdW-DF2 single point on a slab in our DFT code, with a search for lower electronic states, 3 runs (72 to 81 atoms): 18 to 847 s each on 16 vCPUs (AMD EPYC, Intel Xeon).", "r²SCAN+rVV10 single point on a slab in our DFT code, with a search for lower electronic states, 2 runs (72 to 81 atoms): 183 to 322 s each on 16 vCPUs (AMD EPYC, Intel Xeon).", "optB88-vdW single point on a slab in our DFT code, with a search for lower electronic states, 2 runs (72 to 81 atoms): 32 to 67 s each on 16 vCPUs (AMD EPYC, Intel Xeon).", "RPBE single point on a slab in our DFT code, with a search for lower electronic states, 2 runs (72 to 81 atoms): 27 to 70 s each on 16 vCPUs (AMD EPYC, Intel Xeon).", "searches for saddles and their ends with a learned potential, and not DFT (81 atoms): 11 s on one shared H100.", "rev-vdW-DF2 force constants of an adsorbate by finite differences in our DFT code, 2 runs (81 atoms): 236 to 415 s each on 16 vCPUs (AMD EPYC)."]}